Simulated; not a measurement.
{"formula": "NdPtSn", "space_group": "Pnma", "property": "orbital make-up of the electronic states", "method": {"name": "r²SCAN, with Löwdin's projections of the states", "program": "our DFT code", "known_error": "In our tests on 61 crystals, our DFT code and VASP agreed within 0.05 eV on a centre and 1 point on a share nine times in ten, but another choice of orbitals often changes a share by 10 to 60% of itself, and typically moves a centre by 0.1 eV, or by 0.3 for an early metal's d and 0.7 for a metal's p."}, "notes": ["Our DFT code projects the states on free atoms' orbitals, made orthogonal by Löwdin's method, and our own script averages over energy, so counts and shares are approximate.", "A shell's centre is the mean energy of the middle 80% of its filled states, over all its element's atoms, and its marks are the means around their 10% and 90% points. Its count includes its share of the bonds, so a formally empty shell has one too.", "Energies are from the Fermi level, and states are counted down to −12 eV, or −17 for Nd 5d, Sn 5s and Sn 5p. A shell may have gaps between its marks, so its centre is a mean and needn't be a level. Weight in a distant band can pull a mark far out, and the centre too.", "Densities of states are of both spins, and are converged to about 5%, except beside narrow peaks and in dips. Those at the Fermi level are averaged over about 0.1 eV, so beside a steep edge they take in its tail.", "The rest of the states lies in shells that aren't named, such as most elements' outer s, or in no orbital, as between the atoms. Most metals' empty p shells aren't projected on, so their neighbours' counts and shares take in part of that weight.", "The d shell of Nd is wide enough to take in part of the neighbours' states, so its weight in the filled states and at the Fermi level can be too high.", "These states are calculated without spin–orbit coupling, which would split Pt 5d and Sn 5p.", "The remaining notes are on the crystal's structure and ground state.", "Nd is calculated as trivalent, with its 4f electrons held in the core, so their moment and levels are left out. Its PAW file is pslibrary's, regenerated with an added f projector that was set by agreement with VASP.", "The ground state's values with spin–orbit coupling are our DFT code's without it, plus the changes that VASP finds in r²SCAN, since our DFT code can't add it with our PAW files that hold 4f electrons in the core."], "structure": {"cell": {"a": 7.465, "b": 4.626, "c": 8.06}, "sites": [["Nd", "4c", 0.0128, 0.25, 0.1956], ["Pt", "4c", 0.291, 0.25, 0.9095], ["Sn", "4c", 0.1767, 0.25, 0.5843]], "relaxed_in": "r²SCAN", "starting_structure": "a calculated one from the Materials Project"}, "values": {"filled_shells": {"Nd 5d": {"electrons_per_atom": 2.1, "centre_eV": -2.46, "lower_mark_eV": -6.5, "upper_mark_eV": -0.3}, "Pt 5d": {"electrons_per_atom": 9.0, "centre_eV": -3.38, "lower_mark_eV": -4.5, "upper_mark_eV": -2.0}, "Sn 5s": {"electrons_per_atom": 1.4, "centre_eV": -7.8, "lower_mark_eV": -9.1, "upper_mark_eV": -2.8}, "Sn 5p": {"electrons_per_atom": 2.9, "centre_eV": -2.83, "lower_mark_eV": -5.2, "upper_mark_eV": -0.5}}, "states_at_the_fermi_level_per_eV_per_atom": 0.5, "mean_states_per_eV_per_atom_in_ranges_from_the_fermi_level": {"−1.5 to 0 eV": 0.62, "−0.3 to 0 eV": 0.58, "0 to 0.3 eV": 0.42, "0 to 1.5 eV": 0.49}, "shares_at_the_fermi_level_percent": {"Nd 5d": 42, "Sn 5p": 30, "Pt 5d": 17, "Sn 5s": 2, "the rest": 9}, "states_at_the_fermi_level_per_eV_per_atom_of_its_element": {"Nd 5d": 0.63, "Pt 5d": 0.25, "Sn 5s": 0.034, "Sn 5p": 0.46}}, "ground_state": {"method": "r²SCAN", "program": "our DFT code", "energy_above_hull_meV_per_atom": 0, "magnetic_order_without_4f_moments": "none"}, "notes_on_the_results": {"notes": ["Within 1.5 eV of the Fermi level the density of states, per eV and atom and averaged over about 0.1 eV, is highest (1.06) at +1.05 eV. It stays above half of that from +0.88 to +1.38 eV. Within 1.5 eV of the Fermi level it is lowest (0.26) at +0.65 eV."]}, "run_times": {"this_property": ["Our DFT code, r²SCAN single point with density of states (12 atoms, 200 k-points, 1,008-point k-mesh for the density of states): 43 s on 16 vCPUs (AMD EPYC)."]}}